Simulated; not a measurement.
{"formula": "Ir2S3", "space_group": "R-3c", "property": "effective masses", "method": {"name": "r²SCAN without spin–orbit coupling or phonons, as the bare bands' conductivity masses, averaged over each edge's carriers at 300 K", "program": "The DFT code and BoltzTraP2 26.3.1", "known_error": "In our tests against HSE06 with spin–orbit coupling, r²SCAN's mean masses were 8% off for the electrons of 12 semiconductors and 13% off for the holes of nine, which were mostly too light."}, "notes": ["A carrier's mass is the harmonic mean over directions.", "The distance to the next band is the least at one k-point, among the states within 0.1 eV of the edge.", "Spin–orbit coupling on its heavy atoms can change the masses markedly.", "Coordinates of k are in the reciprocal axes of the conventional cell.", "The remaining notes are on the crystal's structure and ground state.", "The gap in r²SCAN is typically 20 to 30% too narrow, by our tests."], "caution": "Some of these results are doubtful; see the notes after them.", "structure": {"cell": {"a": 5.999, "c": 15.771}, "sites": [["Ir", "12c", 0, 0, 0.1483], ["S", "18e", 0.2969, 0, 0.25]], "relaxed_in": "r²SCAN", "starting_structure": "a calculated one from the Materials Project"}, "values": {"electron_mass_mₑ": 1.4, "electron_masses_by_direction_mₑ": {"in the ab plane": 2.0, "along c": 0.83}, "electron_density_of_states_mass_mₑ": 5.1, "effective_density_of_conduction_states_at_300_K_per_cm3": 2.9e+20, "conduction_bottom_at": "near k = (0.14, 0.43, 1)", "distance_to_the_next_conduction_band_eV": 0.03, "hole_mass_mₑ": 1.0, "hole_masses_by_direction_mₑ": {"in the ab plane": 1.2, "along c": 0.77}, "hole_density_of_states_mass_mₑ": 6.9, "effective_density_of_valence_states_at_300_K_per_cm3": 4.6e+20, "valence_top_at": "near k = (0.21, 0.12, 0.88)", "distance_to_the_next_valence_band_eV": 0.05}, "ground_state": {"method": "r²SCAN", "program": "dft", "energy_above_hull_meV_per_atom": 0, "magnetic_order": "none"}, "notes_on_the_results": {"notes": ["HSE06 puts the valence top at Γ, so the holes' masses may differ from these.", "With spin–orbit coupling the valence top is at Γ, so the holes' masses may differ from these."]}, "run_times": {"this_property": ["r²SCAN single point with band energies, 2 runs (10 atoms, 4×4×4 k-mesh): 5 s (bands at 2 k-points) and 9 s (bands at 44 k-points) on 4 vCPUs (AMD EPYC).", "r²SCAN single point with band energies, 5 runs (10 atoms, 4×4×4 k-mesh): from 8 s (bands at 260 k-points) to 12 s (bands at 320 k-points) on 16 vCPUs (AMD EPYC), summing to 49 s.", "BoltzTraP2, band interpolation and Boltzmann transport (10 atoms, 8 bands, 806 irreducible k-points): 46 s on 4 vCPUs (AMD EPYC).", "Together these used 17 vCPU-minutes."]}}